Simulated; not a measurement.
{"formula": "Cs2Tl3AgF12", "space_group": "R-3m", "property": "band gap", "method": {"name": "HSE06, without phonons or spin–orbit coupling, but for the values that name the coupling", "program": "dft", "known_error": "In our tests on 80 compounds of Cu or Ag, HSE06 missed the measured gap by 0.35 eV on average, and was usually too narrow."}, "notes": ["The change that spin–orbit coupling makes to the gap is from HSE06 made self-consistent with it."], "values": {"band_gap_eV": 2.52, "gap_type": "direct", "valence_top_at": "Γ", "conduction_bottom_at": "Γ", "least_direct_gap_eV": 2.52, "band_gap_with_spin_orbit_eV": 2.39, "least_direct_gap_with_spin_orbit_eV": 2.39}, "structure": {"cell": {"a": 8.298, "c": 18.138}, "sites": [["Cs", "6c", 0, 0, 0.3808], ["Tl", "9d", 0.5, 0, 0.5], ["Ag", "3a", 0, 0, 0], ["F", "18h", 0.1354, 0.8646, 0.1743], ["F", "18h", 0.1589, 0.8411, 0.948]], "relaxed_in": "r²SCAN", "starting_structure": "a calculated one from the Alexandria database"}, "ground_state": {"method": "r²SCAN", "program": "dft", "energy_above_hull_meV_per_atom": 46, "band_gap_eV": 1.16, "band_gap_with_spin_orbit_eV": 1.04, "magnetic_order": "none"}, "run_times": {"this_property": ["HSE06 single point with band energies (18 atoms, 50 k-points, bands at 2 k-points): 68 s on 16 vCPUs (Intel Xeon).", "HSE06 single point (18 atoms, 16 k-points): 5 s on 16 vCPUs (AMD EPYC).", "HSE06+SOC single point (18 atoms, 16 k-points): 1.9 min on 16 vCPUs (Intel Xeon).", "Together these used 49 vCPU-minutes."]}}